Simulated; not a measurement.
{"formula": "Sc4Ni2CuGa", "space_group": "R-3m", "property": "relaxed structure and formation energy", "method": {"name": "r²SCAN", "program": "dft", "known_error": "On alloys and other crystals with few anions or none in our tests, it missed measured formation enthalpies by 0.05 eV per atom and volumes by 1.5% on average. Its competing phases and elements may have used any of our builds. Put on one zero, their energies agreed within 0.13 meV per atom in nine of ten, but about one magnetic run in fifty ended in another state."}, "notes": ["A learned potential took the relaxation's first steps, and DFT finished it. No distortion of lower symmetry was looked for, except any that an order of spins or orbitals brings, so the crystal may be unstable against one.", "The hull is built from a list of measured and predicted phases of these elements, in the same method. Most of those were relaxed by a learned potential and then loosely by DFT, which in a few left the potential's cell as it was.", "In our tests the cohesive energies of 22 transition metals missed by 0.4 eV per atom on average, and a compound carries its elements' errors in proportion.", "The states at the Fermi level are averaged over about 0.1 eV.", "A label such as Sc1 counts that element's sites, in the structure's order.", "The formation energy is relative to hcp Sc (ferromagnetic in r²SCAN, unlike the real metal; the moments lower that metal by about 40 meV per Sc atom), ferromagnetic fcc Ni, fcc Cu and α-Ga.", "Our list of phases has no other structure of this formula, so none was compared."], "structure": {"cell": {"a": 4.549, "c": 22.366}, "sites": [["Sc", "6c", 0, 0, 0.122], ["Sc", "6c", 0, 0, 0.3727], ["Ni", "6c", 0, 0, 0.2466], ["Cu", "3a", 0, 0, 0], ["Ga", "3b", 0, 0, 0.5]], "relaxed_in": "r²SCAN", "before_relaxation": {"source": "a calculated one from the Alexandria database", "space_group": "R-3m", "cell": {"a": 4.581, "c": 22.484}, "sites": [["Sc", "6c", 0, 0, 0.1222], ["Sc", "6c", 0, 0, 0.3728], ["Ni", "6c", 0, 0, 0.2467], ["Cu", "3a", 0, 0, 0], ["Ga", "3b", 0, 0, 0.5]]}}, "values": {"formation_energy_eV_per_atom": -0.462, "energy_above_hull_meV_per_atom": 23, "cohesive_energy_eV_per_atom": 4.48, "band_gap_eV": 0.0, "states_at_fermi_level_per_eV_per_atom": 0.58, "unenhanced_sommerfeld_coefficient_mJ_per_K2_per_mol_of_atoms": 1.37, "density_g_per_cm3": 5.35, "volume_Å3_per_atom": 16.7, "magnetic_order": "none", "dimensions_of_bonding": 3, "is_polar": false, "nearest_neighbours_Å": {"Sc–Cu": 2.73, "Sc–Ni": 2.74, "Sc–Ga": 2.81}, "neighbours": {"Sc1": "1 Cu at 2.73 Å, 4 Ni (3 at 2.74 and 1 at 2.79 Å), 3 Ga at 2.81 Å and 6 Sc (3 at 3.21 and 3 at 3.30 Å)", "Sc2": "3 Cu at 2.77 Å, 4 Ni (1 at 2.82 and 3 at 2.83 Å), 1 Ga at 2.85 Å and 6 Sc (3 at 3.16 and 3 at 3.21 Å)", "Ni": "8 Sc at 2.74 to 2.83 Å and 3 Ga at 3.18 Å", "Cu": "8 Sc (2 at 2.73 and 6 at 2.77 Å) [cube]", "Ga": "8 Sc (6 at 2.81 and 2 at 2.85 Å) and 6 Ni at 3.18 Å"}, "shortest_distances_of_other_pairs_Å": {"Ni–Cu": 3.26}, "lowest_mixture_of_other_formulas": [{"formula": "Sc3Ni2Cu", "space_group": "P4/mmm", "share_of_atoms": 0.477, "formation_energy_eV_per_atom": -0.402, "structure_is_from": "Alexandria"}, {"formula": "Sc4NiCu2Ga", "space_group": "R-3m", "share_of_atoms": 0.182, "formation_energy_eV_per_atom": -0.431, "structure_is_from": "Alexandria"}, {"formula": "Sc3Ga2", "space_group": "I4/mcm", "share_of_atoms": 0.171, "formation_energy_eV_per_atom": -0.643, "structure_is_from": "the Materials Project"}, {"formula": "Sc2Ni2Ga", "space_group": "Immm", "share_of_atoms": 0.171, "formation_energy_eV_per_atom": -0.615, "structure_is_by_analogy": true}], "energy_above_that_mixture_meV_per_atom": 23}, "notes_on_the_results": {"notes": ["No lower state came from starting with parallel or opposed spins."]}, "run_times": {"relaxation_and_ground_state": ["The learned potential PET-OMat, first guess at the structure, which DFT may not use (8 atoms): 8 s on 4 vCPUs (AMD EPYC).", "r²SCAN single point, 9 runs: from 8 s (8 atoms, 256 k-points, light settings) to 49 s (16 atoms, 128 k-points, spin-polarised, light settings) on 4 vCPUs (AMD EPYC), summing to 3.2 min.", "r²SCAN single point, 2 runs (16 atoms, 128 k-points, spin-polarised, light settings): 18 to 26 s each on 16 vCPUs (AMD EPYC).", "r²SCAN relaxation (8 atoms, 256 k-points, 4 steps): 16 s on 4 vCPUs (AMD EPYC).", "r²SCAN single point with band energies (8 atoms, 392 k-points, bands at 180 k-points): 11 s on 16 vCPUs (AMD EPYC).", "Together these used 29 vCPU-minutes."]}}